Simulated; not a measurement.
{"formula": "Sr6SnGe2", "space_group": "Immm", "property": "Mössbauer parameters", "of": {"nucleus": "119Sn"}, "method": {"name": "r²SCAN", "program": "dft", "known_error": "In our tests its isomer shifts missed 27 measured ones by 0.12 mm/s on average, and its splittings were typically a quarter off, and too large for tin(II)."}, "notes": ["The parameters are for atoms at rest. Velocities are for the γ ray of 23.87 keV. The splitting has the sign of eQVzz, for the excited level's tabulated quadrupole moment Q of −132 mb (Stone, IAEA, INDC(NDS)-0833, 2021). A site's number counts its element's sites in the structure's order.", "The hyperfine field rests on the calculated magnetic order, leaves out its orbital and dipolar parts, and isn't given as a value. At Sb in Pd₂MnSb it was 15% too large (Phys. Rev. C 13, OSTI 7362589).", "The isomer shift is against CaSnO₃ or SnO₂, from the density at the nucleus by a straight line that is fitted to the measured shifts of 27 sites. How well it ranks similar crystals hasn't been tested.", "Spin–orbit coupling is left out, which can move the gradients at and beside Sn. In our tests it moved some heavy elements' by next to nothing, and Bi's in Bi₂Se₃ by over half.", "The gradients are those of the magnetic state, whose order, uneven filling of the orbitals or slight distortion can give a site a gradient or an asymmetry that the structure's symmetry forbids."], "caution": "The crystal's structure or ground state is in some doubt; see the notes after the results.", "values": {"sites": {"Sn1": {"isomer_shift_mm_per_s": 2.08, "quadrupole_splitting_mm_per_s": -1.43, "Vzz_1e21_V_per_m2": 17.2, "asymmetry": 0.13, "Vzz_axis": "along b (towards a neighbouring Ge)", "contact_hyperfine_field_T": null}, "Sn2": {"isomer_shift_mm_per_s": 1.88, "quadrupole_splitting_mm_per_s": 0.44, "Vzz_1e21_V_per_m2": -5.3, "asymmetry": 0.27, "Vzz_axis": "along c", "contact_hyperfine_field_T": null}}, "mean_isomer_shift_mm_per_s": 1.98}, "structure": {"cell": {"a": 10.429, "b": 10.862, "c": 11.502}, "sites": [["Sr", "8l", 0, 0.195, 0.242], ["Sr", "8m", 0.3165, 0, 0.335], ["Sr", "8n", 0.2807, 0.1778, 0], ["Sn", "2a", 0, 0, 0], ["Sn", "2c", 0.5, 0.5, 0], ["Ge", "4g", 0, 0.3315, 0], ["Ge", "4j", 0.5, 0, 0.1148]], "relaxed_in": "r²SCAN", "starting_structure": "a calculated one from the Alexandria database"}, "ground_state": {"method": "r²SCAN", "program": "dft", "energy_above_hull_meV_per_atom": 85, "magnetic_order": "ferromagnetic", "kind_of_order_is_decided_in_this_method": false}, "notes_on_the_results": {"notes": ["At Sn1 the calculation gives a contact hyperfine field of −0.9 T, counted as positive along the crystal's net spin moment.", "At Sn2 the calculation gives a contact hyperfine field of +1.4 T, counted as positive along the crystal's net spin moment.", "By Löwdin's projections, Sn1's valence shell holds 1.39 s and 3.09 p electrons, of which the p orbital along the axis of Vzz holds 0.84 electrons, and the two across it 1.12 each on average; Sn2's valence shell holds 1.39 s and 3.36 p electrons, of which the p orbital along the axis of Vzz holds 1.16 electrons, and the two across it 1.10 each on average. These counts move charge from anions to cations, so they compare only between sites with like neighbours, and to about 0.03 electron. In our tests such counts followed large changes of a gradient, but not always those of about 10%. In a few test crystals an s electron was worth about +3.6 mm/s of shift, and a p electron −0.4.", "The remaining notes are on the crystal's structure and ground state.", "The magnetic order is undecided, since a rougher run with opposed spins, which are slight within the atomic spheres, ended near or below parallel spins and wasn't followed up. DFT often gives a metal weak moments that the real one lacks, so this one's may not be real."]}, "run_times": {"this_property": ["r²SCAN single point with electric field gradients, 2 runs (18 atoms, spin-polarised): 62 s (192 k-points) and 1.9 min (288 k-points) on 16 vCPUs.", "r²SCAN single point (18 atoms, 192 k-points, spin-polarised): 1.9 min on 16 vCPUs (Intel Xeon).", "Together these used 78 vCPU-minutes."]}}